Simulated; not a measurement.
{"formula": "Pb2CoNpO8", "space_group": "Cmmm", "property": "relaxed structure and formation energy", "method": {"name": "r²SCAN", "program": "dft", "known_error": "On compounds of Pa to Cm in our tests, with or without rVV10, it missed over 50 measured formation enthalpies by 0.07 to 0.08 eV per atom and 147 volumes by 2.2% on average."}, "notes": ["A learned potential took the relaxation's first steps, and DFT finished it. No distortion of lower symmetry was looked for, except any that an order of spins or orbitals brings, so the crystal may be unstable against one.", "The values with spin–orbit coupling rest on a further run, with no atom moved and the spins started along c. All the others leave it out. With Pa to Cm we haven't tested the coupling's effect on the formation energy against measurement, and it can differ much between functionals and between programs.", "The hull is built from a list of measured and predicted phases of these elements, in the same method. Most of those were relaxed by a learned potential and then loosely by DFT, which in a few left the potential's cell as it was.", "In our tests the cohesive energies of 22 transition metals missed by 0.4 eV per atom on average, and a compound carries its elements' errors in proportion.", "In our tests the cohesive energies of Th to Cm missed by up to 1 eV per atom.", "Without spin–orbit coupling, which lowers free atoms of Tl, Pb, Bi and Po, the cohesive energy is too high.", "A label such as O1 counts that element's sites, in the structure's order.", "Our list of phases has no other structure of this formula, so none was compared.", "A partly filled 5f shell has several states in r²SCAN, and a calculation can end in one that is up to 0.1 eV per atom above the lowest, with another gap and another ranking of the magnetic orders.", "The moments on neptunium are the spins alone, without the orbital moment, which opposes the spin and is usually as large or larger. The real moments on neptunium, and their order, may be quite different, or they may vanish.", "Neptunium has no stable isotope, so this crystal is radioactive.", "Its gap is called direct or indirect in the zone of the magnetic cell, which is twice as large as the crystal's primitive cell and folds its bands. r²SCAN puts the filled 5f levels of neptunium too high and the empty ones too low, so the real gap may be much wider than r²SCAN's, as it was by 1.5 to 2 eV in our tests of three dioxides.", "r²SCAN can choose the wrong magnetic order, or give one to a crystal that really has none."], "structure": {"cell": {"a": 6.995, "b": 7.077, "c": 6.498}, "sites": [["Pb", "4k", 0, 0, 0.2402], ["Co", "2b", 0.5, 0, 0], ["Np", "2c", 0.5, 0, 0.5], ["O", "4g", 0.2115, 0, 0], ["O", "4h", 0.194, 0, 0.5], ["O", "8n", 0, 0.3148, 0.2608]], "relaxed_in": "r²SCAN", "before_relaxation": {"source": "a calculated one from the Alexandria database", "space_group": "Cmmm", "cell": {"a": 7.119, "b": 7.204, "c": 6.569}, "sites": [["Pb", "4k", 0, 0, 0.2416], ["Co", "2b", 0.5, 0, 0], ["Np", "2c", 0.5, 0, 0.5], ["O", "4g", 0.2085, 0, 0], ["O", "4h", 0.1958, 0, 0.5], ["O", "8n", 0, 0.3166, 0.2654]]}}, "values": {"formation_energy_eV_per_atom": -1.659, "energy_above_hull_meV_per_atom": 117, "cohesive_energy_eV_per_atom": 4.78, "band_gap_eV": 0.48, "gap_is_direct": true, "least_direct_gap_eV": 0.48, "density_g_per_cm3": 8.66, "volume_Å3_per_atom": 13.4, "magnetic_order": "antiferromagnetic", "kind_of_order_is_decided_in_this_method": true, "net_moment_μB_per_formula_unit": 0.0, "formation_energy_with_spin_orbit_eV_per_atom": -1.64, "band_gap_with_spin_orbit_eV": 0.47, "dimensions_of_bonding": 3, "is_polar": false, "nearest_neighbours_Å": {"Co–O": 2.02, "Np–O": 2.03, "Pb–O": 2.15}, "neighbours": {"Pb": "6 O (2 at 2.15, 2 at 2.17 and 2 at 2.23 Å) [PbO₆ octahedron, angles 78 to 98°]", "Co": "6 O (2 at 2.02 and 4 at 2.14 Å) [CoO₆ octahedron, angles 75 to 105°]", "Np": "6 O (4 at 2.03 and 2 at 2.14 Å) [NpO₆ octahedron, angles 80 to 100°]", "O1": "1 Co at 2.02 Å and 2 Pb at 2.15 Å", "O2": "1 Np at 2.14 Å and 2 Pb at 2.17 Å", "O3": "1 Np at 2.03 Å, 1 Co at 2.14 Å and 1 Pb at 2.23 Å"}, "shortest_distances_of_other_pairs_Å": {"Pb–Pb": 3.12, "Co–Np": 3.25, "Pb–Co": 3.83, "Pb–Np": 3.88}, "lowest_mixture_of_other_formulas": [{"formula": "PbNpO4", "space_group": "Pbcm", "share_of_atoms": 0.5, "formation_energy_eV_per_atom": -2.509, "structure_is_by_analogy": true}, {"formula": "CoO2", "space_group": "Pnnm", "share_of_atoms": 0.25, "formation_energy_eV_per_atom": -1.12, "structure_is_from": "our own calculations"}, {"formula": "PbO2", "space_group": "P4_2/mnm", "share_of_atoms": 0.25, "formation_energy_eV_per_atom": -0.964}], "energy_above_that_mixture_meV_per_atom": 117}, "notes_on_the_results": {"notes": ["Through its 6 O, Pb shares edges with 2 Pb, and corners with 4 Co and 4 Np. Through its 6 O, Co shares edges with 2 Np, and corners with 8 Pb. Through its 6 O, Np shares edges with 2 Co, and corners with 8 Pb.", "The formation energy is relative to fcc Pb, ferromagnetic fcc Co (lower in r²SCAN than its usual form), α-Np and O₂ molecules.", "Spin–orbit coupling changes the gap by at most a third, and on average narrows the direct gaps by under a third of the least one, so the bands are taken not to be inverted by it."]}, "run_times": {"relaxation_and_ground_state": ["The learned potential PET-OMat, first guess at the structure, which DFT may not use (12 atoms): 7 s on 4 vCPUs (AMD EPYC).", "r²SCAN single point, 15 runs: from 16 s (12 atoms, 72 k-points, light settings) to 85 s (12 atoms, 256 k-points, spin-polarised) on 4 vCPUs (Intel Xeon), summing to 10 min.", "r²SCAN single point, 19 runs (spin-polarised): from 9 s (12 atoms, 72 k-points, light settings) to 3.6 min (48 atoms, 24 k-points, light settings) on 16 vCPUs, summing to 19 min.", "r²SCAN relaxation, 4 runs (spin-polarised): from 54 s (12 atoms, 108 k-points, 8 steps) to 7.5 min (24 atoms, 128 k-points, 6 steps) on 16 vCPUs, summing to 14 min.", "r²SCAN single point with band energies, 4 runs (24 atoms, spin-polarised): from 44 s (36 k-points, bands at 12 k-points) to 1.7 min (128 k-points, bands at 21 k-points) on 16 vCPUs, summing to 4.6 min.", "r²SCAN+SOC single point with band energies, 2 runs (24 atoms, 36 k-points): 5.2 min (bands at 12 k-points) and 12 min (with a search for the band edges over many further k-points) on 16 vCPUs.", "Together these used 15 vCPU-hours."]}}